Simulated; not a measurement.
{"formula": "Rb2Gd2TeS3", "space_group": "P3m1", "property": "effective masses", "method": {"name": "r²SCAN+rVV10 without spin–orbit coupling or phonons, as the bare bands' conductivity masses, averaged over each edge's carriers at 300 K", "program": "The DFT code and BoltzTraP2 26.3.1", "known_error": "We have no test on magnets, whose masses depend strongly on the functional."}, "notes": ["A carrier's mass is the harmonic mean over directions.", "The distance to the next band is the least at one k-point, among the states within 0.1 eV of the edge.", "The masses are averaged over magnetic domains.", "Spin–orbit coupling on its heavy atoms can change the masses markedly.", "The moments are held in their order, which a real crystal may have lost at 300 K. Another order, even of nearly the same energy, can halve or double a heavy mass.", "Values are capped at 50 mₑ. A heavier mass is only rough, and the interpolation's noise can make it far too light.", "The remaining notes are on the crystal's structure and ground state.", "The gap in r²SCAN+rVV10 is typically 20 to 30% too narrow, by our tests.", "With spin–orbit coupling a gap in r²SCAN+rVV10 is usually too narrow, so it needn't be nearer the real one than the gap without.", "r²SCAN+rVV10 can choose the wrong magnetic order, or give one to a crystal that really has none."], "caution": "The crystal's structure or ground state is in some doubt; see the notes after the results.", "values": {"electron_mass_mₑ": 0.71, "electron_masses_by_direction_mₑ": {"in the ab plane": 0.66, "along c": 0.82}, "electron_density_of_states_mass_mₑ": 1.2, "effective_density_of_conduction_states_at_300_K_per_cm3": 3.1e+19, "distance_to_the_next_conduction_band_of_its_spin_eV": 0.01, "hole_mass_mₑ": 0.84, "hole_masses_by_direction_mₑ": {"in the ab plane": 0.56, "along c": "over 50"}, "hole_density_of_states_mass_mₑ": 1.9, "effective_density_of_valence_states_at_300_K_per_cm3": 6.7e+19, "distance_to_the_next_valence_band_of_its_spin_eV": 0.0}, "structure": {"cell": {"a": 4.179, "c": 15.727}, "sites": [["Rb", "1a", 0, 0, 0], ["Rb", "1b", "1/3", "2/3", 0.4772], ["Gd", "1c", "2/3", "1/3", 0.2385], ["Gd", "1c", "2/3", "1/3", 0.7626], ["Te", "1a", 0, 0, 0.6424], ["S", "1a", 0, 0, 0.3306], ["S", "1b", "1/3", "2/3", 0.1461], ["S", "1b", "1/3", "2/3", 0.8528]], "relaxed_in": "r²SCAN+rVV10", "starting_structure": "a calculated one from the Open Quantum Materials Database"}, "ground_state": {"method": "r²SCAN+rVV10", "program": "dft", "energy_above_hull_meV_per_atom": 27, "magnetic_order": "antiferromagnetic", "kind_of_order_is_decided_in_this_method": false}, "notes_on_the_results": {"notes": ["Holes: 0.56 mₑ in the ab plane and over 49000 along c, with a harmonic mean of 0.84. Their density-of-states mass, with all bands and valleys, is 1.92 mₑ. At the edge's own wavevector, the next band of its spin lies 0.01 eV lower. Among the states within 0.1 eV of the edge, that vertical distance falls to zero.", "The magnetic cell is twice as large as the crystal's primitive cell. That folds the bands, so the next band can be the same one, brought from another wavevector.", "The remaining notes are on the crystal's structure and ground state.", "The magnetic order is undecided, since the lowest states are too close to rank with confidence.", "The gap depends on the order: in r²SCAN+rVV10 and on the same k-points, another state, with a net moment of 7.0 μB per formula unit, has a gap that is 0.23 eV narrower."]}, "run_times": {"this_property": ["r²SCAN+rVV10 single point with band energies, 6 runs (16 atoms, 144 k-points, spin-polarised): from 37 s (bands at 39 k-points) to 5.0 min (bands at 320 k-points) on 16 vCPUs, summing to 14 min.", "BoltzTraP2, band interpolation and Boltzmann transport (16 atoms, 18 bands, 737 irreducible k-points): 22 s on 4 vCPUs (Intel Xeon).", "Together these used 3.7 vCPU-hours."]}}